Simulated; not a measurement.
{"formula": "MgIrPdZn", "space_group": "Pmmm", "property": "optical response and colour of a metal", "method": {"name": "r²SCAN", "program": "dft", "known_error": "In our tests on 21 metals, its reflectance near 633 nm missed the measured one by 4 percentage points in the median, but by 19 to 28 in copper, TiN and AuAl₂, and in an earlier test by 38 in VN."}, "notes": ["The spectrum is that of independent particles, without local fields or spin–orbit coupling. The free electrons' damping isn't calculated, but taken as 0.1 eV. The transitions between bands are smeared by 0.1 eV, and their lifetimes, which would smooth peaks and dips, are left out.", "A reflectance is a flat surface's at normal incidence, and the colour is that of its mirror reflection in daylight. They and ε are means over polarisations. The film is free-standing and has that mean ε, and the sunlight is AM1.5G. The sphere is far smaller than the wavelength, and a value for a range is a mean over photon energy.", "The lowest plasmon is taken as the first energy at which ε₁ rises through zero with an ε₂ under 2, or under 5 if that zero is sharp. The strongest peak of energy loss can lie far higher. Over 8 eV ε₁ often grazes zero, so the plasmon can be many eV wide, and another zero could have counted. Its energy hasn't been tested against measurement."], "values": {"unscreened_plasma_energy_of_free_electrons_eV": 5.71, "least_unscreened_plasma_energy_over_polarisations_eV": 4.86, "polarisation_of_plasmon_and_onset": "along b", "lowest_plasmon_eV": 15.84, "interband_onset_eV": null, "reflectance_percent": {"450 nm": 57, "550 nm": 58, "633 nm": 62, "650 nm": 63}, "permittivity_at_633_nm": {"ε1": -4.3, "ε2": 21}, "interband_ε2": {"0.5 eV": 14, "0.75 eV": 18, "1 eV": 18, "1.25 eV": 22, "1.5 eV": 28, "2 eV": 20, "3 eV": 10, "5 eV": 5.2}, "plasmonic_quality_−ε1/ε2_at_633_nm": 0.21, "colour_CIELAB": {"L*": 81, "a*": 0, "b*": 1, "C*": 1}, "sunlight_absorbed_by_an_opaque_piece_percent": 39, "daylight_through_a_10_nm_film_percent": 22, "width_of_hyperbolic_range_eV": 0.0, "absorption_of_a_small_sphere_in_water_um2_per_um3": {"400 to 700 nm": 18, "700 to 1350 nm": 5.0}, "mean_interband_ε2_from_800_to_2500_nm": 20}, "structure": {"cell": {"a": 3.126, "b": 4.226, "c": 4.313}, "sites": [["Mg", "1a", 0, 0, 0], ["Ir", "1d", 0.5, 0, 0.5], ["Pd", "1f", 0.5, 0.5, 0], ["Zn", "1g", 0, 0.5, 0.5]], "relaxed_in": "r²SCAN", "starting_structure": "a calculated one from the Alexandria database"}, "ground_state": {"method": "r²SCAN", "program": "dft", "energy_above_hull_meV_per_atom": 11, "magnetic_order": "none"}, "notes_on_the_results": {"notes": ["The free electrons' plasma energy is 5.71 eV (4.9 along a, 6.3 along b and 5.9 along c). The plasmon is given for light polarised along b, where the crystal conducts best. That polarisation's ε₁ first rises through zero at 3.49 eV, but with an ε₂ of 7.5 that is too damped to count as a plasmon. The lowest zero that is sharp, or has little loss, is the plasmon at 15.84 eV.", "Up to 8 eV, the mean ε₂ of the transitions between bands has a local peak of 29 at 1.6 eV. For light polarised along b, the ε₂ of the transitions between bands is already over 1 at 0.3 eV, the lowest energy that is looked at, so no onset is given. A clear window, in which it stays under 1 just above the plasmon, is looked for only where the plasmon lies under 5 eV.", "At 633 nm, by axis, ε is 5.6 + 29i along a, −11 + 15i along b and −7.9 + 18i along c. Depending on the polarisation, it reflects 57% along a, 66% along b and 62% along c, a contrast of 9 points.", "The absorption of a small sphere of it in water has no strong, clear peak between 0.5 and 5 eV, but rises to 66 μm² per μm³ by 5 eV. The sphere's plasmon needs ε₁ near −3.5 and a small ε₂.", "From 5.51 eV to 8 eV, the highest that is looked at, ε₁ is negative for one polarisation and positive for another, and that is the widest of several such stretches. But to count as hyperbolic it has to be larger in size than ε₂ in both, and no such range is 0.05 eV wide. Within that stretch it comes nearest at 6.23 eV, where ε is −1.1 + 4.8i along a, −0.79 + 5.4i along b and 0.96 + 4.3i along c."]}, "run_times": {"this_property": ["r²SCAN single point with independent-particle optics (4 atoms, 980 k-points, 490-point k-mesh for the optics, 58 bands, k·p interpolation between the k-points): 46 s on 4 vCPUs (AMD EPYC)."]}}